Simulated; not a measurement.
{"formula": "Cm(IO3)3", "space_group": "P2_1/c", "property": "band gap", "method": {"name": "HSE06, without phonons or spin–orbit coupling, but for the values that name the coupling", "program": "dft", "known_error": "We have no test on such magnets, and in our tests on four magnetic dioxides of actinides HSE06 missed the measured gap by 0.3 eV on average."}, "notes": ["HSE06's band edges were sought on its k-mesh, at points where the ground state's bands lie at or near their edges, and where its own levels pointed to a narrower gap. So a place that symmetry doesn't fix is usually taken from those bands, and is only rough.", "That is with the moments along c, and is only an estimate, since a magnet's band edges may be other states in the two methods.", "Coordinates of k are in the reciprocal axes of the conventional cell.", "The remaining notes are on the crystal's structure and ground state.", "A real form can lie above another if it is made at high pressure or temperature. DFT can also misrank two forms, as r²SCAN puts rutile above anatase, and hcp Co above bcc.", "Nearly all the compounds of Cm from which the hull is built are copies of like elements' compounds, so a missing competing phase is likelier than usual.", "r²SCAN can choose the wrong magnetic order, or give one to a crystal that really has none."], "caution": "The crystal's structure or ground state is in some doubt; see the notes after the results.", "structure": {"cell": {"a": 7.25, "b": 8.605, "c": 13.542, "beta": 99.9}, "sites": [["Cm", "4e", 0.1753, 0.2442, 0.1444], ["I", "4e", 0.1708, 0.708, 0.1125], ["I", "4e", 0.2685, 0.0196, 0.891], ["I", "4e", 0.3284, 0.5426, 0.8592], ["O", "4e", 0.0229, 0.523, 0.3865], ["O", "4e", 0.0286, 0.1698, 0.4844], ["O", "4e", 0.1469, 0.6885, 0.8257], ["O", "4e", 0.1633, 0.5301, 0.1838], ["O", "4e", 0.238, 0.2063, 0.8269], ["O", "4e", 0.3204, 0.0752, 0.0213], ["O", "4e", 0.3396, 0.0289, 0.2343], ["O", "4e", 0.3604, 0.6649, 0.046], ["O", "4e", 0.4763, 0.1727, 0.6327]], "relaxed_in": "r²SCAN", "starting_structure": "a measured one from the Crystallography Open Database"}, "values": {"band_gap_eV": 4.84, "gap_type": "indirect", "valence_top_at": "zone-boundary point k = (0.5, 0, 0)", "conduction_bottom_at": "near k = (0.33, 0.4, −0.33)", "least_direct_gap_eV": 4.92, "least_direct_gap_at": "zone-boundary point k = (0.5, 0, 0)", "band_gap_with_spin_orbit_eV": 4.08}, "ground_state": {"method": "r²SCAN", "program": "dft", "energy_above_hull_meV_per_atom": 7, "band_gap_eV": 3.59, "band_gap_with_spin_orbit_eV": 2.83, "magnetic_order": "antiferromagnetic", "kind_of_order_is_decided_in_this_method": false}, "notes_on_the_results": {"notes": ["The gap with spin–orbit coupling is HSE06's, less the 0.76 eV that the coupling takes from the gap in r²SCAN on this structure.", "The remaining notes are on the crystal's structure and ground state.", "The crystal lies 7 meV per atom above another structure of this formula, in space group P2_1/c too but with its atoms arranged differently.", "The magnetic order is undecided, since the lowest states are too close to rank with confidence.", "The gap depends on the order: in r²SCAN and on the same k-points, another state, with a net moment of 3.5 μB per formula unit, has a gap that is 0.08 eV narrower.", "The ground state's band edges weren't searched for again with spin–orbit coupling, so its gap with that may be too wide."]}, "run_times": {"this_property": ["HSE06 single point with band energies (52 atoms, 8 k-points, bands at 5 k-points, spin-polarised): 9.5 min on 32 vCPUs (AMD EPYC)."]}}